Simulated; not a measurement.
{"formula": "UCu2Si2", "space_group": "I4/mmm", "property": "electric field gradients and quadrupole couplings", "method": {"name": "r²SCAN", "program": "dft", "known_error": "These runs use the DFT code's usual PAW data, as the ground state did."}, "notes": ["The gradients are for atoms at rest. Vzz is the tensor's principal value of largest size. A coupling is the size of eQVzz/h, for the isotope's tabulated quadrupole moment Q (Stone, IAEA, INDC(NDS)-0833, 2021).", "Spin–orbit coupling is left out, which can move the gradients at and beside U. In our tests it moved some heavy elements' by next to nothing, and Bi's in Bi₂Se₃ by over half.", "The gradients are those of the magnetic state, whose order, uneven filling of the orbitals or slight distortion can give a site a gradient or an asymmetry that the structure's symmetry forbids. Where it makes a site's atoms differ, the largest is given. An NQR line leaves out the hyperfine field of that order, which would split it.", "The remaining notes are on the crystal's structure and ground state.", "A partly filled 5f shell has several states in r²SCAN, and a calculation can end in one that is up to 0.1 eV per atom above the lowest, with another gap and another ranking of the magnetic orders. In our tests, r²SCAN's volumes for metals with moments on uranium ran from 4% too small to 7% too large.", "DFT can miss strong correlation in the 5f bands of uranium, so the real states at the Fermi level may be quite different.", "r²SCAN can give a metal moments that are too large, or that the real one lacks, and can choose the wrong order."], "caution": "Some of these results are doubtful; see the notes after them.", "values": {"sites": {"U": {"Vzz_1e21_V_per_m2": null}, "Cu": {"Vzz_1e21_V_per_m2": -1.44, "asymmetry": 0.0, "Vzz_axis": "along c", "isotope": "63Cu", "quadrupole_coupling_size_MHz": 7.66, "highest_NQR_line_MHz": 3.83}, "Si": {"Vzz_1e21_V_per_m2": 2.77, "asymmetry": 0.0}}}, "structure": {"cell": {"a": 3.983, "c": 9.992}, "sites": [["U", "2a", 0, 0, 0], ["Cu", "4d", 0, 0.5, 0.25], ["Si", "4e", 0, 0, 0.3807]], "relaxed_in": "r²SCAN", "starting_structure": "a measured one from the Crystallography Open Database"}, "ground_state": {"method": "r²SCAN", "program": "dft", "energy_above_hull_meV_per_atom": 0, "magnetic_order": "antiferromagnetic"}, "notes_on_the_results": {"notes": ["In 10²¹ V/m², Vzz comes out as +14.5 (asymmetry 0.00) at U. That isn't given as a value, since the f shell may be partly filled, and this calculation can't be relied on for which of its orbitals are filled.", "At Si, a coarser mesh of k-points may change the gradient by up to a quarter, or by 0.04 × 10²¹ V/m² where it is small.", "The remaining notes are on the crystal's structure and ground state.", "The ground state's moments on uranium are the spins alone, without the orbital moments that spin–orbit coupling brings. The real moments on uranium, and their order, may be quite different, and in many such metals they vanish."]}, "run_times": {"this_property": ["r²SCAN single point with electric field gradients (10 atoms, 2,560 k-points, spin-polarised): 48 s on 16 vCPUs (AMD EPYC).", "r²SCAN single point with electric field gradients on a coarser k-mesh as a check (10 atoms, 1,152 k-points, spin-polarised): 3.7 min on 4 vCPUs (Intel Xeon).", "Together these used 28 vCPU-minutes."]}}